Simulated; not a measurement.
{"formula": "Cu4In3AlSe8", "space_group": "P1", "property": "surface energy and band edges", "of": {"face": "(0 0 1)", "terminations": ["Cu, with Se at 0.73 Å beneath it as cut", "Se, with In at 0.78 Å and Se at 1.48 Å beneath it as cut"]}, "method": {"name": "r²SCAN on a slab, with HSE06 for the band edges that are marked so", "program": "dft", "known_error": "In our tests on ten faces, ionisation energies were on average 0.4 eV off in HSE06 and 0.8 in r²SCAN, and up to 1.1 and 1.7 too low (MgO), and seven faces' affinities 0.3 and 0.4 eV off on average, and up to 0.9 and 1.2; the surface energy is untested."}, "notes": ["The cut breaks 8.1 Cu–Se (2.41 to 2.43 Å) and 2.7 In–Se (2.62 Å) bonds per nm², for the two new faces together.", "The slab's two sides differ, so its energy and stress are their means, and any pair of numbers is in the order of the terminations.", "The slab is bare and stoichiometric. A learned potential (PET-OMat) chose its cut and starting positions, from which r²SCAN relaxed it, with its middle held. A reconstruction may have been missed.", "The remaining notes are on the crystal's structure and ground state.", "r²SCAN puts Cu's and Ag's filled d levels too high, so such a compound's gap is typically 0.6 to 1.1 eV too narrow, and can close."], "caution": "Some of these results are doubtful; see the notes after them.", "values": {"mean_surface_energy_J_per_m2": 0.44, "ionisation_energy_eV": [5.1, 5.11], "electron_affinity_eV": [4.78, 4.79], "ionisation_energy_hse06_eV": [5.71, 5.64], "electron_affinity_hse06_eV": [4.63, 4.57], "mean_tensile_surface_stress_averaged_over_directions_N_per_m": 0.0, "outer_atoms_move_out_from_slab_middle_A": [{"Cu": -1.04}, {"Se": -0.02}]}, "structure": {"cell": {"a": 5.749, "b": 7.049, "c": 10.761, "alpha": 90.12, "beta": 74.51, "gamma": 65.94}, "sites": [["Cu", "1a", 0, 0, 0], ["Cu", "1a", 0.1216, 0.1317, 0.6359], ["Cu", "1a", 0.4911, 0.5154, 0.5113], ["Cu", "1a", 0.6203, 0.6337, 0.1257], ["In", "1a", 0.2436, 0.2579, 0.2559], ["In", "1a", 0.3764, 0.3822, 0.8757], ["In", "1a", 0.8658, 0.8826, 0.3855], ["Al", "1a", 0.7485, 0.7571, 0.7556], ["Se", "1a", 0.0646, 0.8212, 0.5824], ["Se", "1a", 0.192, 0.929, 0.1792], ["Se", "1a", 0.3131, 0.0494, 0.815], ["Se", "1a", 0.4141, 0.2142, 0.461], ["Se", "1a", 0.5906, 0.3169, 0.0656], ["Se", "1a", 0.7085, 0.4501, 0.6821], ["Se", "1a", 0.7719, 0.5723, 0.317], ["Se", "1a", 0.912, 0.7076, 0.9435]], "relaxed_in": "r²SCAN", "starting_structure": "a calculated one from the Materials Project", "slab": {"atoms": 32, "thickness_A": 20.6, "surface_cell": {"a": 5.75, "b": 7.05, "gamma": 114.1}}}, "ground_state": {"method": "r²SCAN", "program": "dft", "energy_above_hull_meV_per_atom": 3, "magnetic_order": "none"}, "notes_on_the_results": {"notes": ["Relaxing moves Cu atoms by up to 1.2 Å, so the values are of a face that has rearranged, and may no longer end as it was cut.", "Another cut of this face gives 0.42 J/m², as the mean of its two sides."]}, "run_times": {"this_property": ["The learned potential PET-OMat, first guess at the structure, which DFT may not use (16 atoms): 7 s on 4 vCPUs (AMD EPYC).", "The learned potential PET-OMat, screening and relaxations of candidate slabs, 5 runs (at most 128 atoms): from 89 s (1 face) to 7.9 min (20 faces) on 16 vCPUs (AMD EPYC), summing to 14 min.", "r²SCAN single point, 27 runs: from 21 s (16 atoms, 80 k-points) to 15 min (144 atoms, 20 k-points, cell with vacuum) on 16 vCPUs (AMD EPYC), summing to 98 min.", "r²SCAN single point, 4 runs (16 atoms, cell with vacuum): from 28 s (9 k-points) to 49 s (20 k-points) on 4 vCPUs (AMD EPYC), summing to 2.6 min.", "r²SCAN relaxation in a fixed cell, 6 runs (cell with vacuum): from 17 s (16 atoms, 16 k-points, 5 steps) to 5.5 min (144 atoms, 4 k-points, 7 steps) on 16 vCPUs (AMD EPYC), summing to 11 min.", "r²SCAN single point with band energies, 4 runs: from 16 s (16 atoms, 60 k-points, bands at 1 k-point) to 11 min (144 atoms, 5 k-points, bands at 14 k-points, cell with vacuum) on 16 vCPUs (AMD EPYC), summing to 14 min.", "r²SCAN single point with band energies (16 atoms, 48 k-points, bands at 1 k-point): 43 s on 4 vCPUs (AMD EPYC).", "HSE06 single point (16 atoms, 48 k-points): 54 s on 32 vCPUs (AMD EPYC).", "HSE06 single point, 2 runs (16 atoms, 9 k-points, cell with vacuum): 35 to 38 s each on 16 vCPUs (AMD EPYC).", "Together these used 37 vCPU-hours.", "These runs were for 8 cuts of its faces together."]}}